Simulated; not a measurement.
{"formula": "Mg2AgAl", "space_group": "Amm2", "property": "orbital make-up of the electronic states", "method": {"name": "r²SCAN, with Löwdin's projections of the states", "program": "our DFT code", "known_error": "In our tests on 61 crystals, our DFT code and VASP agreed within 0.05 eV on a centre and 1 point on a share nine times in ten, but another choice of orbitals often changes a share by 10 to 60% of itself, and typically moves a centre by 0.1 eV, or by 0.3 for an early metal's d and 0.7 for a metal's p."}, "notes": ["Our DFT code projects the states on free atoms' orbitals, made orthogonal by Löwdin's method, and our own script averages over energy, so counts and shares are approximate.", "A shell's centre is the mean energy of the middle 80% of its filled states, over all its element's atoms, and its marks are the means around their 10% and 90% points. Its count includes its share of the bonds, so a formally empty shell has one too.", "Energies are from the Fermi level, and states are counted down to −12 eV, or −17 for Al 3p. A shell may have gaps between its marks, so its centre is a mean and needn't be a level. Weight in a distant band can pull a mark far out, and the centre too.", "Densities of states are of both spins, and are converged to about 5%, except beside narrow peaks and in dips. Those at the Fermi level are averaged over about 0.1 eV, so beside a steep edge they take in its tail."], "caution": "Some of these results are doubtful; see the notes after them.", "values": {"filled_shells": {"Ag 4d": {"electrons_per_atom": 9.8, "centre_eV": -5.65, "lower_mark_eV": -6.2, "upper_mark_eV": -4.7}, "Al 3p": {"electrons_per_atom": 3.2, "centre_eV": -2.95, "lower_mark_eV": -6.4, "upper_mark_eV": -0.6}}, "states_at_the_fermi_level_per_eV_per_atom": 0.3, "mean_states_per_eV_per_atom_in_ranges_from_the_fermi_level": {"−1.5 to 0 eV": 0.31, "−0.3 to 0 eV": 0.27, "0 to 0.3 eV": 0.32, "0 to 1.5 eV": 0.33}, "shares_at_the_fermi_level_percent": {"Al 3p": 40, "Ag 4d": 3, "the rest": 57}, "states_at_the_fermi_level_per_eV_per_atom_of_its_element": {"Ag 4d": 0.036, "Al 3p": 0.48}}, "structure": {"cell": {"a": 4.497, "b": 3.131, "c": 10.76}, "sites": [["Mg", "2a", 0, 0, 0], ["Mg", "2b", 0.5, 0, 0.334], ["Ag", "2a", 0, 0, 0.7345], ["Al", "2b", 0.5, 0, 0.6015]], "relaxed_in": "r²SCAN", "starting_structure": "a calculated one from the Alexandria database"}, "ground_state": {"method": "r²SCAN", "program": "our DFT code", "energy_above_hull_meV_per_atom": 43, "magnetic_order": "none"}, "notes_on_the_results": {"notes": ["Within 1.5 eV of the Fermi level the density of states, per eV and atom and averaged over about 0.1 eV, is highest (0.37) at the lower end of that range. Within 1.5 eV of the Fermi level it is lowest (0.26) at −0.20 eV.", "The rest of the states lies in shells that aren't named, such as most elements' outer s, or in no orbital, as between the atoms. At the Fermi level it is so large that the named shells are a poor description. Most metals' empty p shells aren't projected on, so their neighbours' counts and shares take in part of that weight.", "The remaining notes are on the crystal's structure and ground state.", "Another structure of this formula, one from Alexandria in space group Cmcm, lies 27 meV per atom below the crystal."]}, "run_times": {"this_property": ["Our DFT code, r²SCAN single point with density of states (4 atoms, 1,152 k-points, 7,260-point k-mesh for the density of states): 15 s on 16 vCPUs (AMD EPYC)."]}}